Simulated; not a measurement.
{"guest": "In", "face": "MnP-type RhSi(011)", "about": "In in place of Rh, from the face inwards. That bears on whether it gathers at the face of a growing film of RhSi, or is buried in it. The face was cut from the crystal with a = 5.57, b = 3.11, c = 6.39 Å, with Si outermost.", "method": "Plane-wave PAW DFT in VASP 6.6.1, with its usual datasets at 450 eV. rev-vdW-DF2 made the structures, from the proposals of the learned potential PET-MAD. RPBE, BEEF-vdW and r²SCAN+rVV10 are single points on those, with all lengths scaled to each one's own lattice. The face is an ideal one, in a small cell with no other defect, and energies are electronic unless they say otherwise. The slab is Rh32Si32, 9.8 Å thick with its lowest 20 atoms held, in a cell of 0.79 nm² by 23.6 Å. Its k-mesh is 3×3 for structures and 4×4 shifted for energies, which are extrapolated from a Gaussian smearing of 0.2 eV, and have a dipole correction. The slab's runs have no spin, and each state was tested for a magnet from one start in rev-vdW-DF2. Against rev-vdW-DF2's, lengths are +0.8% in RPBE, +0.5% in BEEF-vdW, -0.5% in r²SCAN+rVV10. The guest is counted from InH3 less 3/2 H2, in the gas, and the atom that it replaces from solid Rh, which needn't be in equilibrium with this compound.", "search": "One Rh atom was replaced in each of 3 of its planes. At each site, PET-MAD relaxed 32 starts up to 1.5 Å off the site, and DFT the lowest one or two that stayed within 2.4 Å of it and left the other atoms on theirs. Any structure in which whole planes of the film had slid was set aside, even if lower, since these values are for the unfaulted film. The guest may be lower between the atoms, on top of the face, or where a neighbour has filled the site, none of which is sought here, and nor is any barrier.", "known_errors": ["Our check against measurements, mostly quoted ones, had only lone atoms in pure metals, with no halogen and only two on a lattice site. It added the interstitials' zero-point energies. For the deepest H's energy against the enthalpy of solution in the bulk, in 14 cases (H), rev-vdW-DF2 was off by a mean 0.11 eV (24% of their mean size), and by 21% in the changes between them, which met our mark. The first figure is 42% in RPBE, 52% in BEEF-vdW and 23% in r²SCAN+rVV10. For the face's state against the deepest, beside the enthalpy of segregation, in 15 cases (C, S, Si and H), rev-vdW-DF2 was off by a mean 0.29 eV (23% of their mean size), and by 56% in the changes between them, which missed our mark. The first figure is 25% in RPBE, 25% in BEEF-vdW and 30% in r²SCAN+rVV10. Those on a lattice site were off by 0.70 eV (50%) and 0.75 eV (79%), against measurements that we had marked beforehand as weak.", "In random samples, the differences between a case's states and tops moved by a mean 0.01 eV (1% of their mean size) and at most 0.10 eV, in 174 cases, with two more k-points each way in rev-vdW-DF2. Lone atoms' formation energies then moved by a mean 0.01 eV (1% of their mean size) and at most 0.14 eV, in 171 cases. The Bader charges' grid wasn't tested.", "Our DFT code, a second code with its own datasets, differed on the energies between states and tops by a mean 0.02 eV (1% of their mean size) and at most 0.14 eV, in 122 cases, and in r²SCAN+rVV10 by a mean 0.02 eV (1% of their mean size) and at most 0.15 eV, in 122 cases. It didn't repeat the formation energies.", "On lattice sites, a larger slab moved those differences in rev-vdW-DF2 by a mean 0.11 eV (13% of their mean size) and at most 0.53 eV, in 18 cases, and the formation energies by a mean 0.09 eV (5% of their mean size) and at most 0.59 eV, in 20 cases.", "Between the atoms, a larger slab moved those differences in rev-vdW-DF2 by a mean 0.08 eV (4% of their mean size) and at most 0.37 eV, in 9 cases, and the formation energies by a mean 0.05 eV (4% of their mean size) and at most 0.20 eV, in 9 cases.", "With three times the starts, on the same potential, 1 of 119 states and 1 of 15 tops were new or over 0.05 eV lower."], "sites": [{"site_under_the_outermost_atoms_Å": 0.5, "the_guest_lies": "beside or over the vacancy, rather than in it", "formation_energy_eV": {"rev-vdW-DF2": -0.89, "RPBE": -0.28, "BEEF-vdW": -0.62, "r²SCAN+rVV10": -0.59, "range": "0.61 eV, 103% of their mean size", "signs": "agree"}, "energy_over_that_at_3.3_Å_eV": {"rev-vdW-DF2": -1.41, "RPBE": -1.3, "BEEF-vdW": -1.42, "r²SCAN+rVV10": -1.24, "range": "0.18 eV, 13% of their mean size", "signs": "agree"}, "in_rev-vdW-DF2": {"move_off_the_site_Å": 1.64, "height_over_the_clean_face's_outermost_atoms_Å": 1.01, "nearest_neighbours_Å": {"Rh": [2.82, 3.41], "Si": [2.83, 2.94, 3.03, 3.25]}, "bader_charge_e": 0.41, "largest_move_of_a_film_atom_Å": 0.16, "it_and_its_neighbours_Å": "In 0.00 0.00 1.01; Rh 1.79 1.35 -0.70; Si 0.61 -2.59 0.06; Si -2.57 -0.99 -0.02; Si -0.50 1.72 -1.42; Si 1.98 -0.91 -1.40; Rh -2.69 1.26 -0.65"}}, {"site_under_the_outermost_atoms_Å": 0.8, "the_guest_lies": "beside or over the vacancy, rather than in it", "formation_energy_eV": {"rev-vdW-DF2": -0.72, "RPBE": -0.1, "BEEF-vdW": -0.44, "r²SCAN+rVV10": -0.45, "range": "0.62 eV, 145% of their mean size", "signs": "agree"}, "energy_over_that_at_3.3_Å_eV": {"rev-vdW-DF2": -1.24, "RPBE": -1.13, "BEEF-vdW": -1.24, "r²SCAN+rVV10": -1.09, "range": "0.15 eV, 13% of their mean size", "signs": "agree"}, "in_rev-vdW-DF2": {"move_off_the_site_Å": 1.92, "height_over_the_clean_face's_outermost_atoms_Å": 1.06, "nearest_neighbours_Å": {"Rh": [2.8, 3.19], "Si": [2.87, 2.92, 3.02, 3.37]}, "bader_charge_e": 0.4, "largest_move_of_a_film_atom_Å": 0.25, "it_and_its_neighbours_Å": "In 0.00 0.00 1.06; Rh 0.78 2.20 -0.49; Si -0.36 -2.66 0.04; Si -2.79 0.17 0.22; Si 1.74 0.13 -1.42; Rh 1.85 -2.08 -0.51; Si -1.38 1.80 -1.44"}}, {"site_under_the_outermost_atoms_Å": 3.3, "the_guest_lies": "in the site", "formation_energy_eV": {"rev-vdW-DF2": 0.52, "RPBE": 1.03, "BEEF-vdW": 0.8, "r²SCAN+rVV10": 0.64, "range": "0.51 eV, 68% of their mean size", "signs": "agree"}, "in_rev-vdW-DF2": {"move_off_the_site_Å": 0.21, "height_over_the_clean_face's_outermost_atoms_Å": -3.11, "nearest_neighbours_Å": {"Si": [2.62, 2.64, 2.69, 2.74, 2.75, 2.81], "Rh": [2.76, 2.79, 2.82, 2.84]}, "bader_charge_e": 0.49, "largest_move_of_a_film_atom_Å": 0.46, "it_and_its_neighbours_Å": "In 0.00 0.00 -3.11; Si 0.07 2.49 -2.28; Si -2.31 -0.54 -4.28; Si 1.27 0.48 -5.44; Si -0.92 -1.52 -1.03; Si 2.57 -0.58 -2.31; Rh -1.11 -2.51 -3.36; Rh -0.91 0.87 -0.63; Si 1.20 -2.27 -4.26; Rh 2.22 1.72 -3.35; Rh -2.19 1.79 -3.37"}}], "doubts": ["Some of these results are doubtful; see the notes after them."], "notes_on_the_results": {"doubts": ["The state at 3.3 Å has a whole plane of the film shifted sideways by 0.3 Å, so its energy may depend on the slab's size."]}, "run_times": ["rev-vdW-DF2 single points on a crystal at several volumes in VASP, 2 runs (1 to 8 atoms): 361 to 872 s each on 16 vCPUs (AMD EPYC).", "RPBE single points on a crystal at several volumes in VASP, 2 runs (1 to 8 atoms): 28 to 295 s each on 16 vCPUs (AMD EPYC, Intel Xeon).", "BEEF-vdW single points on a crystal at several volumes in VASP, 2 runs (1 to 8 atoms): 242 to 846 s each on 16 vCPUs (AMD EPYC, Intel Xeon).", "r²SCAN+rVV10 single points on a crystal at several volumes in VASP, 2 runs (1 to 8 atoms): 82 to 819 s each on 16 vCPUs (AMD EPYC).", "a search with the learned potential PET-MAD, 4 runs (64 atoms): 43 to 67 s each on 16 vCPUs (AMD EPYC, Intel Xeon).", "rev-vdW-DF2 relaxation of a slab in VASP, with the learned potential PET-MAD choosing the steps, 6 runs (64 atoms): 696 to 1,623 s each on 16 vCPUs (AMD EPYC, Intel Xeon).", "rev-vdW-DF2 single point on a slab in VASP, with Bader's charges by critic2, 4 runs (64 atoms): 622 to 882 s each on 16 vCPUs (AMD EPYC).", "RPBE, BEEF-vdW and r²SCAN+rVV10 single points on a slab in VASP, 4 runs (64 atoms): 2,163 to 4,761 s each on 16 vCPUs (AMD EPYC).", "rev-vdW-DF2 test for spin in VASP, 4 runs (64 atoms): 1,634 to 4,377 s each on 16 vCPUs (AMD EPYC, Intel Xeon).", "rev-vdW-DF2 relaxation of a molecule, and its single points in four functionals, in VASP, 2 runs (2 to 4 atoms): 132 to 344 s each on 16 vCPUs (AMD EPYC)."]}